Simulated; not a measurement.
{"formula": "BaCN2", "space_group": "R-3c", "property": "large polarons", "method": {"name": "r²SCAN, by Fröhlich's model and Feynman's solution of it, from the band masses, the Born charges and the vibrations at Γ", "program": "dft", "known_error": "In our tests on six simple semiconductors and halides, the electrons' coupling lay within 20% of the value that follows from measurements in five (listed by Devreese, arXiv:cond-mat/0004497) and was half of it in CuCl (whose measured phonon we took from memory), and holes, edges of d or f bands and compounds of Pb, Bi or Po weren't tested."}, "notes": ["Masses are in electron masses, at the polar phonons' energy from each band edge, and α is the Fröhlich coupling. The model leaves out short-range forces, which can trap a carrier whatever its α.", "Here k is in the reciprocal vectors of the cell that is given.", "The remaining notes are on the crystal's structure and ground state.", "A real form can lie above another if it is made at high pressure or temperature. DFT can also misrank two forms, as r²SCAN puts rutile above anatase, and hcp Co above bcc.", "The gap in r²SCAN is typically 20 to 30% too narrow, by our tests."], "caution": "Some of these results are doubtful; see the notes after them.", "values": {"electron_frohlich_coupling": null, "electron_polaron_binding_meV": null, "electron_polaron_mass_m_e": null, "hole_frohlich_coupling": null, "hole_polaron_binding_meV": null, "hole_polaron_mass_m_e": null, "mean_longitudinal_polar_phonon_meV": null}, "structure": {"cell": {"a": 14.879, "c": 7.522}, "sites": [["Ba", "18e", 0.2084, 0, 0.25], ["C", "18e", 0.783, 0, 0.25], ["N", "36f", 0.0465, 0.2392, 0.8931]], "relaxed_in": "r²SCAN", "starting_structure": "a calculated one from the Materials Project"}, "ground_state": {"method": "r²SCAN", "program": "dft", "energy_above_hull_meV_per_atom": 53, "magnetic_order": "none"}, "notes_on_the_results": {"notes": ["A vibration at Γ is imaginary, at 33i cm⁻¹, so the crystal would distort. That vibration's kinetic energy is 60% Ba and 40% N.", "ε∞ is 3.15. What follows is for the undistorted crystal, and leaves out any vibration that stays imaginary with the long wave's own field. By the others, 1/ε∞ − 1/ε₀, as a mean over directions, is 0.204. The longitudinal polar modes that screen most lie at about 34 meV. Of all this, only ε∞ counts as a value.", "Electrons, at Γ: the conductivity mass is 0.82, and α uses ⟨√m⟩² = 0.83. Summed over the polar modes, α is 3.60, and with a mean phonon of 39 meV the length √(ħ/2mω) is 10.8 Å. The polaron is bound by 149 meV, and its mass is 1.9. None of these numbers for the electrons counts as a value, since the crystal would distort.", "Holes, at Γ: the conductivity mass is 1.7, and α uses ⟨√m⟩² = 1.8. Summed over the polar modes, α is 5.23, and with a mean phonon of 39 meV the length √(ħ/2mω) is 7.4 Å. The polaron is bound by 223 meV, and its mass is 8.9. With the band's anisotropy, the coupling is taken to add to the polaron's mass as α = 5.55 would in a round band. The polaron's mass is unsure, since at so strong a coupling it rises steeply with any error in α, and the carrier may trap itself. None of these numbers for the holes counts as a value, since the crystal would distort, and since in r²SCAN another valley at a point near k = (0.3, 0, 0.46), or a flat stretch of the band, lies within 0.05 eV of their edge, and the model leaves that out.", "The remaining notes are on the crystal's structure and ground state.", "The crystal lies 53 meV per atom above another structure of this formula, one from our own calculations in space group I4/mcm."]}, "run_times": {"this_property": ["r²SCAN DFPT Γ-point phonons, permittivity and Born charges with their ground state (24 atoms, 32 k-points, further k-points of its own for the field's response): 89 s on 16 vCPUs (AMD EPYC).", "r²SCAN single point with band energies, 3 runs (24 atoms, 3×3×3 k-mesh): from 9 s (bands at 22 k-points) to 16 s (bands at 56 k-points) on 16 vCPUs (AMD EPYC), summing to 35 s.", "r²SCAN single point with band energies (24 atoms, 3×3×3 k-mesh, bands at 5 k-points): 11 s on 4 vCPUs (AMD EPYC).", "Together these used 34 vCPU-minutes."]}}